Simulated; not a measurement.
{"material": "amorphous SiO₂/largely crystalline HfO₂ with an oxide layer of 75% Y and 25% Ge", "family": "dipole layers between amorphous silica and largely crystalline hafnia", "design": {"dopant": "Y", "codopant": "Ge", "share": 25}, "added_cations_1e14_per_cm2": {"Ge": 1.81, "Y": 5.44}, "method": "Learned potentials made this structure. NEP89 quenched the two films, and PET-MAD relaxed them, and then, with every mass set to 25 u, melted the middle of the stack at 5000 K, held it at 3200 K for 4.5 ps, cooled it to 1400 K in 9 ps and then to 100 K, and relaxed it. r²SCAN at 500 eV (PAW, Γ point, dipole correction) then relaxed it for up to 12 steps, towards 0.12 eV/Å. Atoms tagged 0 stayed where the potentials put them, and those tagged 2 moved as one body. The undoped stacks' and crystalline oxides' values were calculated beforehand in the DFT code, with the same PAW files. A threshold shift is the vacuum step of a blank, which is the same stack with a layer of HfO₂, less this stack's.", "check_against_measurements": "This method missed its check: for six elements, differences between mean shifts were 0.32 V off, where 0.25 was allowed and predicting no change gives 0.44. That supports a large change's direction, and not its size. The other quantities are unchecked. No measured shift was compared for Ge. Measured with Y alone, in other stacks: −0.14 V for 0.1 nm of its oxide, and −0.22 V for 0.7 nm (Zheng et al., IEEE Transactions on Electron Devices, 2022).", "limits": "There is no silicon channel, gate metal or fixed charge, and the layer was put at the interface by hand. The potentials have no explicit long-range electrostatics. PET-MAD's energies favour large dipoles more than r²SCAN's do, so it probably exaggerates differences between layers. The slab's free faces can set its gap. The melt's height is fixed by an assumed volume for each oxide, which the added thickness mostly repeats.", "note": "This is one small glass. Its step scatters from glass to glass by 0.6 to 1.2 V, depending on the layer, so only the mean of many is a prediction. A state's shares are as the DFT code divides it among the atoms, and another division would give other shares.", "zero_of_the_shifts": "The blank only adds HfO₂ to HfO₂, which should shift nothing, yet its vacuum step lies 0.26 ± 0.05 V from that of the stack with no layer, for an unknown cause. So the zero of these shifts is unsure by about that much, and those from the blank were mostly more negative than the measured ones.", "threshold_shift_of_all_cells_V": {"mean": -0.322, "standard_error": 0.075, "cells": 128, "mean_from_the_stack_with_no_layer": -0.057}, "r2SCAN": {"vacuum_step_hafnia_less_silica_eV": -0.763, "slab_gap_eV": 3.539, "highest_filled_state_shares": {"O": 0.95, "Si": 0.0, "Hf": 0.05, "Y": 0.0, "Ge": 0.0}, "lowest_empty_state_shares": {"O": 0.54, "Si": 0.03, "Hf": 0.13, "Y": 0.26, "Ge": 0.04}, "threshold_shift_V": -1.095, "largest_force_left_eV_per_angstrom": 0.093, "dopants": {"Ge": {"effective_coordination_number": 3.91, "oxygen_bond_angstrom": 1.748, "share_of_its_oxygens_on_Si": 0.38, "share_of_its_oxygens_on_Hf": 0.38}, "Y": {"effective_coordination_number": 5.19, "oxygen_bond_angstrom": 2.263, "share_of_its_oxygens_on_Si": 0.44, "share_of_its_oxygens_on_Hf": 0.64}}, "Si_O_Si_bridges": 41, "oxygens_on_one_Si": 14, "O_O_bonds": 0}, "structure_from_the_learned_potentials": {"cell_angstrom": [10.5, 10.5, 29.0], "elements": "O O Si O Si O O O O O Si Si O O O O O O O Si O O Si O O O O O Si O O O O Si O Si O Si O O Si O O O Si O O O Si O Si Si Si Si Si O O O O O O O O O Si Si Si Si O Si O Si Hf O O O Hf Hf O O O O O O Hf Hf O O O O O O O O O O O O O O O Hf Hf O O Hf Hf O O Hf Hf O O O Hf O O Hf Hf Hf O Hf O O O O O Hf O O Hf Hf O Hf O O O O Hf Hf O O Hf Hf O O Y Y O O O O Ge O Ge O O O O Y O O Y Y Y", "tags": "000100110111100000111011001101010000010101100100101111111100111110000000112212212121222121111221222222112111122221221122112121122211211112121112111111111111111111111", "positions_angstrom": [[3.497, 2.172, 6.186], [4.709, 10.22, 8.513], [0.591, 2.062, 8.548], [7.431, 2.565, 9.028], [2.102, 1.363, 6.196], [1.678, 7.81, 5.088], [0.637, 1.831, 10.187], [1.81, 1.706, 12.47], [9.574, 1.588, 8.204], [8.464, 0.618, 10.524], [7.266, 4.065, 9.584], [9.822, 5.186, 11.158], [6.316, 4.137, 10.855], [1.025, 2.388, 5.531], [9.637, 4.157, 6.279], [4.038, 8.484, 5.74], [7.383, 0.137, 8.155], [5.687, 0.768, 6.346], [5.16, 7.798, 10.486], [2.562, 4.86, 11.253], [9.755, 6.685, 10.584], [10.448, 8.305, 8.821], [4.717, 1.002, 9.495], [8.818, 4.39, 10.139], [1.365, 6.654, 7.469], [8.922, 6.267, 7.9], [7.725, 7.861, 9.647], [2.412, 8.029, 9.724], [2.509, 8.99, 5.846], [5.25, 5.978, 15.976], [2.26, 10.498, 5.321], [3.397, 0.929, 10.421], [4.19, 7.248, 8.117], [8.236, 1.189, 9.023], [9.948, 6.637, 5.554], [6.011, 10.142, 7.488], [7.526, 5.428, 5.859], [3.851, 7.244, 9.689], [5.747, 3.474, 6.261], [7.268, 1.144, 12.868], [4.978, 2.168, 6.801], [6.458, 3.896, 17.798], [0.923, 4.836, 11.148], [4.911, 2.234, 8.444], [9.001, 5.64, 6.408], [6.95, 9.285, 11.77], [5.216, 6.1, 6.221], [1.629, 1.094, 7.745], [0.317, 1.53, 11.748], [0.963, 3.523, 7.908], [10.481, 9.987, 13.823], [9.196, 7.282, 9.172], [5.664, 7.352, 16.63], [3.134, 2.049, 11.55], [6.724, 7.84, 10.961], [3.408, 5.816, 10.275], [2.997, 3.392, 10.714], [10.409, 0.062, 12.298], [6.573, 4.87, 8.314], [2.074, 9.091, 7.399], [0.898, 8.34, 16.347], [5.906, 0.986, 10.632], [9.813, 2.584, 12.425], [8.936, 9.7, 14.325], [7.159, 0.353, 11.475], [6.244, 4.941, 6.707], [4.938, 7.596, 6.749], [1.471, 7.997, 8.394], [6.199, 8.6, 7.021], [1.042, 6.544, 5.87], [1.518, 5.007, 5.586], [0.704, 3.779, 6.306], [7.569, 7.53, 19.364], [2.11, 1.46, 17.046], [6.266, 6.573, 22.096], [9.766, 4.05, 21.907], [6.224, 3.83, 19.719], [8.016, 5.458, 22.389], [8.012, 9.337, 23.842], [7.994, 0.255, 20.119], [6.266, 4.048, 21.905], [8.23, 2.943, 19.891], [2.766, 6.572, 22.098], [9.134, 5.066, 17.695], [4.515, 5.458, 22.388], [1.014, 0.21, 22.374], [8.019, 6.898, 23.909], [4.308, 0.008, 20.26], [9.765, 1.329, 22.088], [4.355, 0.334, 17.894], [7.842, 5.659, 20.155], [2.168, 9.775, 18.542], [4.656, 5.078, 20.209], [4.513, 9.338, 23.846], [4.516, 6.897, 23.912], [3.094, 7.075, 19.366], [6.263, 9.301, 21.893], [4.514, 4.084, 23.858], [9.766, 6.575, 22.087], [4.513, 1.642, 23.903], [9.766, 9.304, 21.891], [6.266, 8.047, 23.479], [3.924, 5.12, 14.567], [6.023, 8.838, 19.247], [2.766, 9.298, 21.892], [0.956, 10.333, 17.047], [9.567, 4.468, 19.59], [0.016, 2.966, 18.697], [6.266, 8.415, 15.482], [1.014, 5.458, 22.387], [9.766, 8.046, 23.474], [1.016, 4.084, 23.859], [1.015, 1.641, 23.905], [2.797, 3.357, 18.751], [2.766, 8.047, 23.479], [2.765, 1.325, 22.087], [8.183, 3.138, 14.674], [5.057, 10.073, 16.246], [9.766, 2.791, 23.486], [6.265, 2.79, 23.485], [0.375, 3.774, 14.956], [10.158, 6.696, 17.093], [8.014, 4.084, 23.861], [9.818, 0.425, 17.853], [2.764, 4.048, 21.903], [8.832, 6.551, 15.495], [6.821, 0.278, 17.137], [4.514, 0.209, 22.373], [1.011, 6.897, 23.909], [6.265, 1.325, 22.09], [6.211, 0.414, 19.163], [9.709, 1.348, 19.63], [8.015, 1.642, 23.907], [2.969, 1.372, 19.164], [1.126, 0.975, 20.167], [5.21, 2.156, 19.577], [9.3, 7.788, 18.516], [1.014, 9.336, 23.845], [2.692, 5.181, 19.61], [8.015, 0.212, 22.373], [2.922, 6.869, 14.86], [5.767, 4.431, 14.21], [3.805, 8.806, 19.143], [2.765, 2.791, 23.483], [6.816, 6.862, 17.668], [7.094, 6.861, 12.168], [1.326, 3.592, 16.936], [2.973, 1.551, 14.634], [5.332, 1.027, 14.97], [0.665, 0.472, 14.939], [3.111, 9.771, 15.275], [4.191, 2.113, 12.758], [9.651, 3.702, 13.789], [9.321, 5.119, 12.751], [2.085, 8.32, 14.992], [3.113, 3.568, 15.44], [0.909, 8.639, 13.7], [3.089, 5.017, 12.763], [1.313, 5.64, 17.65], [7.616, 0.994, 15.099], [0.823, 5.295, 20.298], [4.446, 8.232, 17.221], [6.162, 3.108, 12.65], [7.276, 4.808, 16.174], [7.902, 7.725, 13.954]]}, "structure_after_r2SCAN": {"cell_angstrom": [10.5, 10.5, 29.0], "elements": "O O Si O Si O O O O O Si Si O O O O O O O Si O O Si O O O O O Si O O O O Si O Si O Si O O Si O O O Si O O O Si O Si Si Si Si Si O O O O O O O O O Si Si Si Si O Si O Si Hf O O O Hf Hf O O O O O O Hf Hf O O O O O O O O O O O O O O O Hf Hf O O Hf Hf O O Hf Hf O O O Hf O O Hf Hf Hf O Hf O O O O O Hf O O Hf Hf O Hf O O O O Hf Hf O O Hf Hf O O Y Y O O O O Ge O Ge O O O O Y O O Y Y Y", "tags": "000100110111100000111011001101010000010101100100101111111100111110000000112212212121222121111221222222112111122221221122112121122211211112121112111111111111111111111", "positions_angstrom": [[3.497, 2.172, 6.186], [4.709, 10.22, 8.513], [0.591, 2.062, 8.548], [7.419, 2.552, 9.001], [2.102, 1.363, 6.196], [1.678, 7.81, 5.088], [0.652, 1.846, 10.153], [1.771, 1.762, 12.404], [9.574, 1.588, 8.204], [8.464, 0.603, 10.505], [7.242, 4.038, 9.578], [9.775, 5.237, 11.048], [6.325, 4.032, 10.871], [1.025, 2.388, 5.531], [9.637, 4.157, 6.279], [4.038, 8.484, 5.74], [7.383, 0.137, 8.155], [5.687, 0.768, 6.346], [5.124, 7.902, 10.452], [2.49, 4.89, 11.135], [9.637, 6.758, 10.57], [10.448, 8.305, 8.821], [4.723, 1.001, 9.497], [8.794, 4.416, 10.046], [1.365, 6.654, 7.469], [8.922, 6.267, 7.9], [7.684, 7.951, 9.526], [2.4, 8.055, 9.725], [2.509, 8.99, 5.846], [4.978, 5.887, 16.033], [2.26, 10.498, 5.321], [3.395, 0.96, 10.406], [4.19, 7.248, 8.117], [8.236, 1.189, 9.023], [9.948, 6.637, 5.554], [6.011, 10.142, 7.488], [7.526, 5.428, 5.859], [3.839, 7.284, 9.679], [5.747, 3.474, 6.261], [7.314, 1.121, 12.854], [4.978, 2.168, 6.801], [6.475, 3.847, 17.503], [0.866, 4.915, 10.942], [4.911, 2.234, 8.444], [9.001, 5.64, 6.408], [6.996, 9.256, 11.748], [5.216, 6.1, 6.221], [1.629, 1.094, 7.745], [0.288, 1.546, 11.687], [0.963, 3.523, 7.908], [10.435, 9.952, 13.652], [9.159, 7.332, 9.127], [5.456, 7.344, 16.399], [3.091, 2.13, 11.473], [6.704, 7.87, 10.848], [3.429, 5.846, 10.247], [2.909, 3.426, 10.575], [10.386, 0.063, 12.153], [6.573, 4.87, 8.314], [2.074, 9.091, 7.399], [0.891, 8.42, 16.109], [5.903, 0.931, 10.636], [9.742, 2.59, 12.294], [8.913, 9.668, 14.194], [7.175, 0.34, 11.473], [6.244, 4.941, 6.707], [4.938, 7.596, 6.749], [1.471, 7.997, 8.394], [6.199, 8.6, 7.021], [1.042, 6.544, 5.87], [1.518, 5.007, 5.586], [0.704, 3.779, 6.306], [7.474, 7.688, 19.021], [1.936, 1.502, 16.801], [6.053, 6.71, 21.737], [9.553, 4.187, 21.548], [6.013, 3.912, 19.395], [7.802, 5.595, 22.03], [7.798, 9.474, 23.483], [7.818, 0.313, 19.775], [6.053, 4.186, 21.546], [8.023, 3.018, 19.638], [2.552, 6.709, 21.739], [9.068, 5.2, 17.424], [4.302, 5.596, 22.029], [0.801, 0.347, 22.015], [7.806, 7.035, 23.55], [4.135, 0.114, 19.923], [9.552, 1.466, 21.729], [4.24, 0.4, 17.533], [7.669, 5.806, 19.804], [2.023, 9.855, 18.26], [4.459, 5.17, 19.813], [4.3, 9.475, 23.487], [4.302, 7.034, 23.552], [2.899, 7.2, 19.093], [6.049, 9.438, 21.534], [4.3, 4.221, 23.498], [9.552, 6.712, 21.728], [4.3, 1.779, 23.544], [9.552, 9.441, 21.532], [6.053, 8.184, 23.12], [3.831, 5.163, 14.433], [5.863, 8.904, 18.952], [2.552, 9.436, 21.533], [0.757, 10.393, 16.824], [9.358, 4.551, 19.331], [-0.194, 3.072, 18.422], [6.061, 8.296, 15.164], [0.801, 5.595, 22.028], [9.552, 8.183, 23.114], [0.803, 4.221, 23.5], [0.802, 1.778, 23.546], [2.594, 3.41, 18.494], [2.552, 8.184, 23.12], [2.551, 1.462, 21.728], [8.072, 3.221, 14.496], [5.018, 10.104, 15.924], [9.552, 2.928, 23.127], [6.052, 2.928, 23.126], [0.32, 3.71, 14.742], [10.104, 6.794, 16.818], [7.801, 4.221, 23.502], [9.56, 0.621, 17.42], [2.55, 4.185, 21.544], [8.841, 6.63, 15.233], [6.754, 0.194, 16.913], [4.3, 0.346, 22.014], [0.797, 7.034, 23.55], [6.052, 1.462, 21.731], [6.016, 0.477, 18.872], [9.49, 1.45, 19.293], [7.802, 1.779, 23.548], [2.812, 1.44, 18.833], [0.894, 1.034, 19.783], [5.01, 2.247, 19.221], [9.207, 7.961, 18.16], [0.8, 9.474, 23.486], [2.476, 5.302, 19.227], [7.802, 0.349, 22.014], [2.971, 6.985, 14.586], [5.719, 4.658, 14.039], [3.65, 8.889, 18.846], [2.552, 2.928, 23.124], [6.726, 6.971, 17.358], [7.067, 6.801, 11.963], [1.172, 3.64, 16.722], [2.867, 1.634, 14.512], [5.393, 1.133, 14.783], [0.602, 0.468, 14.747], [3.122, 9.846, 14.925], [4.133, 2.253, 12.684], [9.56, 3.728, 13.626], [9.302, 5.159, 12.632], [2.086, 8.4, 14.757], [3.032, 3.619, 15.318], [0.884, 8.637, 13.482], [2.911, 4.992, 12.668], [1.303, 5.717, 17.333], [7.736, 1.022, 15.107], [0.611, 5.433, 19.936], [4.294, 8.305, 16.951], [6.165, 3.086, 12.721], [7.18, 4.933, 15.957], [7.8, 7.752, 13.732]]}, "run_times": ["melt and quench of 2 cells with the learned potential PET-MAD, 64 runs (165 atoms): 2,286 to 6,324 s each on 4 vCPUs (AMD EPYC, Intel Xeon).", "r²SCAN relaxation, 128 runs (165 atoms): 93 to 1,275 s each on 16 vCPUs (AMD EPYC, Intel Xeon).", "HSE06 single point, 4 runs (165 atoms): 415 to 929 s each on 16 vCPUs (AMD EPYC, Intel Xeon)."]}